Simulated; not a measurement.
{"formula": "CaLaPd4", "space_group": "F-43m", "property": "Bader charges", "method": {"name": "r²SCAN, with Bader's analysis of the density", "program": "our DFT code", "known_error": "In our tests on over 100 crystals, our DFT code's and VASP's mean charges of an element differed by 0.01 e in the median, and by about 0.3 e at most, in perchlorates, where our DFT code's match a calculation with all the electrons."}, "notes": ["A Bader charge is not an oxidation state: in a salt it's usually smaller, and in an alloy it also counts how the atoms share the space.", "Our own script averages the atoms' charges, and gives any maximum of the density on a bond between two like atoms of a non-metal or metalloid to those atoms.", "Electrons between the atoms, as in an electride, count as an atom's unless the density has a maximum there."], "structure": {"cell": {"a": 7.755}, "sites": [["Ca", "4a", 0, 0, 0], ["La", "4c", 0.25, 0.25, 0.25], ["Pd", "16e", 0.6254, 0.6254, 0.6254]], "relaxed_in": "r²SCAN", "starting_structure": "a calculated one from the Open Quantum Materials Database"}, "values": {"mean_charges_e": {"Ca": 1.35, "La": 1.44, "Pd": -0.7}, "mean_basin_volumes_Å3": {"Ca": 13.4, "La": 21.5, "Pd": 20.4}}, "ground_state": {"method": "r²SCAN", "program": "our DFT code", "energy_above_hull_meV_per_atom": 6, "magnetic_order": "none"}, "run_times": {"this_property": ["Our DFT code, r²SCAN single point with Bader charges (6 atoms, 9×9×9 k-mesh): 14 s on 4 vCPUs (AMD EPYC)."]}}